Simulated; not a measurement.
{"formula": "NdP5", "space_group": "P2_1/m", "property": "effective masses", "method": {"name": "r²SCAN without spin–orbit coupling or phonons, as the bare bands' conductivity masses, averaged over each edge's carriers at 300 K", "program": "Our DFT code and BoltzTraP2 26.3.1"}, "notes": ["A carrier's mass is the harmonic mean over directions.", "The distance to the next band is the least at one k-point, among the states within 0.1 eV of the edge.", "Real 4f levels, which are left out, can lie within the gap, and then take the place of a band edge.", "Coordinates of k are in the reciprocal axes of the conventional cell.", "The remaining notes are on the crystal's structure and ground state.", "Nd is calculated as trivalent, with its 4f electrons held in the core, so their moment and levels are left out. Its PAW file is pslibrary's, regenerated with an added f projector that was set by agreement with VASP."], "caution": "Some of these results are doubtful; see the notes after them.", "values": {"electron_mass_mₑ": 0.5, "electron_masses_by_direction_mₑ": {"at 11° from [101]": 0.34, "at 7° from [10−1]": 0.48, "along b": 1.0}, "electron_density_of_states_mass_mₑ": 0.6, "effective_density_of_conduction_states_at_300_K_per_cm3": 1.2e+19, "conduction_bottom_at": "zone-boundary point k = (0, 0, 0.5)", "distance_to_the_next_conduction_band_eV": 0.71, "hole_mass_mₑ": 0.71, "hole_masses_by_direction_mₑ": {"at 14° from a": 0.41, "along b": 0.72, "at 14° from the normal to the ab plane": 2.4}, "hole_density_of_states_mass_mₑ": 0.82, "effective_density_of_valence_states_at_300_K_per_cm3": 1.9e+19, "valence_top_at": "zone-boundary point k = (0.5, 0, 0)", "distance_to_the_next_valence_band_eV": 0.2}, "structure": {"cell": {"a": 5.06, "b": 9.58, "c": 5.471, "beta": 102.19}, "sites": [["Nd", "2e", 0.0084, 0.25, 0.3491], ["P", "2e", 0.2924, 0.25, 0.9011], ["P", "4f", 0.2946, 0.5303, 0.4014], ["P", "4f", 0.3858, 0.5901, 0.0481]], "relaxed_in": "r²SCAN", "starting_structure": "a calculated one from the Materials Project"}, "ground_state": {"method": "r²SCAN", "program": "our DFT code", "energy_above_hull_meV_per_atom": 0, "magnetic_order_without_4f_moments": "none"}, "notes_on_the_results": {"notes": ["The gap of these bands, 0.18 eV, is well under HSE06's, 0.55, so their edges may be other states than the real ones, or have other shapes.", "The remaining notes are on the crystal's structure and ground state.", "In r²SCAN, a gap as narrow as this crystal's is often half the real one, or less."], "on_the_method": {"known_error": "These bands' gap is far from HSE06's, which our tests don't cover, and a light band's mass can then be off by a factor of two or more."}}, "run_times": {"this_property": ["Our DFT code, r²SCAN single point with band energies, 6 runs (12 atoms, 84 k-points): from 7 s (bands at 74 k-points) to 17 s (bands at 320 k-points) on 16 vCPUs (AMD EPYC), summing to 69 s.", "BoltzTraP2, band interpolation and Boltzmann transport (12 atoms, 3 bands, 667 irreducible k-points): 30 s on 4 vCPUs (Intel Xeon).", "Together these used 20 vCPU-minutes."]}}